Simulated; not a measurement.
{"formula": "BaNiPuO6", "space_group": "P2_1/c", "property": "effective masses", "method": {"name": "r²SCAN+U without spin–orbit coupling or phonons, as the bare bands' conductivity masses, averaged over each edge's carriers at 300 K", "program": "The DFT code and BoltzTraP2 26.3.1"}, "notes": ["A carrier's mass is the harmonic mean over directions.", "The distance to the next band is the least at one k-point, among the states within 0.1 eV of the edge.", "A density-of-states mass is that of one band with both spins which would hold as many carriers.", "The moments are held in their order, which a real crystal may have lost at 300 K. Another order, even of nearly the same energy, can halve or double a heavy mass.", "These masses can depend strongly on the U, and with the same U two codes differed by a quarter in one of our tests. Real carriers in such a crystal may hop as small polarons, which are left out.", "In reality an actinide's 5f bands are much changed by spin–orbit coupling and by correlation, which are left out, so the figures for any edge that is made of them are only a rough guide.", "Coordinates of k are in the reciprocal axes of the conventional cell.", "The remaining notes are on the crystal's structure and ground state.", "A partly filled 5f shell has several states in r²SCAN, and a calculation can end in one that is up to 0.1 eV per atom above the lowest, with another gap and another ranking of the magnetic orders. An order of the 5f electrons can distort a crystal far more here than it really does: in our tests it strained a cubic one by 3.5%.", "r²SCAN puts the filled 5f levels of plutonium too high and the empty ones too low, so the real gap may be much wider than r²SCAN's, as it was by 1.5 to 2 eV in our tests of three dioxides.", "r²SCAN+U can choose the wrong magnetic order, or give one to a crystal that really has none."], "caution": "Some of these results are doubtful; see the notes after them.", "values": {"electron_mass_mₑ": 5.1, "electron_masses_by_direction_mₑ": {"at 2° from the normal to the bc plane": 2.2, "along b": 8.7, "at 2° from c": 41}, "electron_density_of_states_mass_mₑ": 3.1, "effective_density_of_conduction_states_at_300_K_per_cm3": 1.4e+20, "conduction_bottom_at": "Γ", "distance_to_the_next_conduction_band_of_its_spin_eV": 0.0, "distance_to_the_conduction_bottom_of_the_other_spin_eV": 0.65, "hole_mass_mₑ": 11, "hole_masses_by_direction_mₑ": {"along b": 5.2, "at 31° from [10−1]": 23, "at 12° from [101]": 26}, "hole_density_of_states_mass_mₑ": 7.7, "effective_density_of_valence_states_at_300_K_per_cm3": 5.4e+20, "valence_top_at": "near k = (0.4, 0, 0.34)", "distance_to_the_next_valence_band_of_its_spin_eV": 0.0, "distance_to_the_valence_top_of_the_other_spin_eV": 0.17}, "structure": {"cell": {"a": 5.174, "b": 9.123, "c": 11.753, "beta": 90.65}, "sites": [["Ba", "4e", 0.2219, 0.24, 0.0046], ["Ni", "4e", 0.2578, 0.5866, 0.7488], ["Pu", "4e", 0.2492, 0.5792, 0.2398], ["O", "4e", 0.0489, 0.0579, 0.8417], ["O", "4e", 0.0551, 0.0608, 0.3571], ["O", "4e", 0.1207, 0.7449, 0.831], ["O", "4e", 0.3867, 0.7329, 0.1426], ["O", "4e", 0.4319, 0.0578, 0.1624], ["O", "4e", 0.4441, 0.0836, 0.6579]], "relaxed_in": "r²SCAN+U (U = 2.4 eV on Ni)", "starting_structure": "a calculated one from the Alexandria database"}, "ground_state": {"method": "r²SCAN+U", "program": "dft", "energy_above_hull_meV_per_atom": 108, "magnetic_order": "ferrimagnetic", "kind_of_order_is_decided_in_this_method": false}, "notes_on_the_results": {"notes": ["HSE06 puts the valence top at zone-boundary point k = (0.5, 0, −0.5), so the holes' masses may differ from these.", "The gap of these bands, 0.94 eV, is well under HSE06's, 2.19, so their edges may be other states than the real ones, or have other shapes.", "The remaining notes are on the crystal's structure and ground state.", "The crystal's relaxation began in space group P-31c with 18 atoms in the primitive cell, and didn't keep that symmetry.", "The ground state's moments on plutonium are the spins alone, without the orbital moments that spin–orbit coupling brings. The real moments on plutonium, and their order, may be quite different, or they may vanish.", "The magnetic order is undecided, since the lowest states are too close to rank with confidence.", "The gap depends on the order: in r²SCAN+U and on the same k-points, another state, with opposed spins and no net moment, has a gap that is 0.15 eV wider."], "on_the_method": {"known_error": "We have no test on magnets or on bands as narrow as its electrons' and holes', whose masses depend strongly on the functional and the U, and whose real carriers often hop as small polarons."}}, "run_times": {"this_property": ["r²SCAN+U single point with band energies, 8 runs (36 atoms, 72 k-points, spin-polarised): from 4.4 min (bands at 1 k-point) to 22 min (bands at 232 k-points) on 16 vCPUs, summing to 88 min.", "BoltzTraP2, band interpolation and Boltzmann transport (36 atoms, 23 bands, 420 irreducible k-points): 9 s on 4 vCPUs (Intel Xeon).", "Together these used 24 vCPU-hours."]}}